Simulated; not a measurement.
{"formula": "KBa3NbO6", "space_group": "R-3c", "property": "relaxed structure and formation energy", "method": {"name": "r²SCAN", "program": "dft", "known_error": "On oxides and halides in our tests, it missed measured formation enthalpies by 0.07 eV per atom and volumes by 1% on average. Its competing phases and elements may have used any of our builds. Put on one zero, their energies agreed within 0.13 meV per atom in nine of ten, but about one magnetic run in fifty ended in another state."}, "notes": ["A learned potential took the relaxation's first steps, and DFT finished it. No distortion of lower symmetry was looked for, except any that an order of spins or orbitals brings, so the crystal may be unstable against one.", "The hull is built from a list of measured and predicted phases of these elements, in the same method. Most of those were relaxed by a learned potential and then loosely by DFT, which in a few left the potential's cell as it was.", "In our tests the cohesive energies of 22 transition metals missed by 0.4 eV per atom on average, and a compound carries its elements' errors in proportion.", "The formation energy is relative to bcc K, bcc Ba, bcc Nb and O₂ molecules.", "Our list of phases has no other structure of this formula, so none was compared.", "In a wide-gap oxide of Ti, V, Nb, Ta, Mo or W, the gap in r²SCAN is typically 0 to 15% below the measured edge of absorption, by our tests."], "structure": {"cell": {"a": 10.199, "c": 12.734}, "sites": [["K", "6a", 0, 0, 0.25], ["Ba", "18e", 0.3547, 0, 0.25], ["Nb", "6b", 0, 0, 0], ["O", "36f", 0.0211, 0.1726, 0.4096]], "relaxed_in": "r²SCAN", "before_relaxation": {"source": "a guess, made by putting other elements into another crystal's structure, and relaxing or resizing it with learned potentials", "space_group": "R-3c", "cell": {"a": 10.179, "c": 12.747}, "sites": [["K", "6a", 0, 0, 0.25], ["Ba", "18e", 0.353, 0, 0.25], ["Nb", "6b", 0, 0, 0], ["O", "36f", 0.0214, 0.1729, 0.4099]]}}, "values": {"formation_energy_eV_per_atom": -2.873, "energy_above_hull_meV_per_atom": 0, "cohesive_energy_eV_per_atom": 5.64, "band_gap_eV": 3.73, "gap_is_direct": true, "least_direct_gap_eV": 3.73, "density_g_per_cm3": 5.56, "volume_Å3_per_atom": 17.38, "magnetic_order": "none", "dimensions_of_bonding": 3, "is_polar": false, "nearest_neighbours_Å": {"Nb–O": 2.02, "K–O": 2.63, "Ba–O": 2.75}, "neighbours": {"K": "6 O at 2.63 Å", "Ba": "8 O at 2.75 to 2.95 Å", "Nb": "6 O at 2.02 Å [NbO₆ octahedron]", "O": "1 Nb at 2.02 Å, 1 K at 2.63 Å and 4 Ba at 2.75 to 2.95 Å"}, "shortest_distances_of_other_pairs_Å": {"K–Nb": 3.18, "Ba–Nb": 3.46, "K–Ba": 3.62, "Ba–Ba": 3.92}, "lowest_mixture_of_other_formulas": [{"formula": "Ba6Nb2O11", "space_group": "P1", "share_of_atoms": 0.576, "formation_energy_eV_per_atom": -3.081, "structure_is_by_analogy": true}, {"formula": "K3NbO4", "space_group": "P-1", "share_of_atoms": 0.242, "formation_energy_eV_per_atom": -2.393, "structure_is_by_analogy": true}, {"formula": "BaO", "space_group": "Fm-3m", "share_of_atoms": 0.182, "formation_energy_eV_per_atom": -2.759, "structure_is_from": "the Materials Project"}], "energy_above_that_mixture_meV_per_atom": -18}, "notes_on_the_results": {"notes": ["Through its 8 O, Ba shares faces with 4 Ba and 2 Nb, edges with 4 Ba, and corners with 4 Ba and 2 Nb. Through its 6 O, Nb shares faces with 6 Ba, and corners with 6 Ba. That count leaves out K.", "The relaxed crystal is itself among the listed phases, one built by analogy with a form of NaBa₃NbO₆.", "No moments survive from a start with parallel spins.", "The band gap is direct, at the zone-boundary point k = (0, 0.5, 1). The valence bands are as high at a point near k = (0.33, 0.33, 0), to within 0.01 eV. Here k is in the reciprocal axes of the conventional cell."]}, "run_times": {"relaxation_and_ground_state": ["The learned potential PET-MAD, first guess at the structure, which DFT may not use (22 atoms): 10 s on 4 vCPUs (AMD EPYC).", "r²SCAN single point, 2 runs (22 atoms): 20 s (32 k-points, spin-polarised) and 24 s (108 k-points) on 4 vCPUs (Intel Xeon).", "r²SCAN relaxation (22 atoms, 32 k-points, 5 steps): 6 s on 16 vCPUs (AMD EPYC).", "r²SCAN single point with band energies, 2 runs (22 atoms, 32 k-points, bands at 24 k-points): 5 s each on 16 vCPUs (AMD EPYC).", "r²SCAN single point with band energies (22 atoms, 32 k-points, bands at 8 k-points): 11 s on 4 vCPUs (Intel Xeon).", "Together these used 8.6 vCPU-minutes."]}}